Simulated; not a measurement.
{"formula": "NiS2", "space_group": "Pa-3", "property": "the elastic constants, and the bulk, shear and Young's moduli, in a hybrid", "method": {"name": "small strains in a hybrid, starting from the crystal as relaxed in HSEsol", "program": "dft", "run_in": "HSEsol", "as_run": ["The DFT code strained the relaxed crystal in HSEsol. Its stresses aren't corrected for its coarse k-mesh, since r²SCAN may not hold this insulator's state."], "in_general": "The crystal is strained slightly along each independent direction, in the hybrid that relaxed it and its own magnetic order. Each cell's atoms are relaxed on a coarse k-mesh, and r²SCAN's change of stress on a fine one corrects for that, except in a magnetic or correlated insulator, or where a strain nearly closes r²SCAN's gap. The moduli are Hill's means at 0 K. The DFT code relaxes the crystal and each strained cell's atoms, and gives the stresses. Our own scripts combine them and fit the constants."}, "caution": "Some of these results are doubtful; see the notes after them.", "structure": {"cell": {"a": 5.659}, "sites": [["Ni", "4a", 0, 0, 0], ["S", "8c", 0.3954, 0.3954, 0.3954]], "relaxed_in": "HSEsol", "starting_structure": "a measured one from the Crystallography Open Database"}, "values": {"bulk_modulus_in_GPa": 100, "shear_modulus_in_GPa": 75, "Young's_modulus_in_GPa": 179}, "notes_on_the_results": {"notes": ["The DFT code strained the relaxed crystal in HSEsol. Its stresses aren't corrected for its coarse k-mesh, since r²SCAN may not hold this insulator's state.", "Elastic constants in GPa (atoms relaxed under strains of about 1%, averaged over magnetic domains): C₁₁ = 206, C₁₂ = 46.6, C₄₄ = 71.3.", "A polycrystal, by Hill's mean: bulk modulus 99.8 GPa, shear modulus 74.5 GPa, Young's modulus 179 GPa, Poisson's ratio 0.20."]}, "run_times": {"this_calculation": ["HSEsol relaxation in a fixed cell for the elastic constants, 5 runs (24 atoms, 3×3×3 k-mesh, spin-polarised): from 9.1 min (2 steps) to 20 min (6 steps) on 16 vCPUs, summing to 82 min."]}}